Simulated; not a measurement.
{"formula": "C10H10CaO8S2", "space_group": "P-1", "property": "one free layer's structure and bands, and the energy to peel it off the crystal", "method": {"name": "r²SCAN+rVV10, with HSE06 for the gap that is marked so", "program": "dft", "known_error": "In our tests its exfoliation energies lay within the wide scatter of measurements for three crystals and 35% under the one measurement for a fourth, the gaps of 11 monolayers were on average a fifth narrower than tunnelling spectra give on a substrate (which itself narrows them), and the ionisation energies of three dichalcogenides were within 0.15 eV of the usual values on a substrate, so that with the narrow gaps their affinities came out 0.4 to 0.6 eV too large, while wide-gap BN's ionisation energy was 1.5 eV too small. Those tests were all without HSE06."}, "notes": ["The layers touch through hydrogen atoms and may be held by hydrogen bonds, which hold none of the crystals in our tests.", "Here k is in the reciprocal vectors of the layer's cell.", "The layer's values leave out spin–orbit coupling.", "The shortest contact between the crystal's layers is H–O.", "The layer was relaxed with about 14 Å of vacuum between its images, keeping its symmetry, and wasn't tested for distortions or unstable vibrations. Its cell is converged to about 0.3% by its stress, with any steps made between relaxations in fixed cells.", "The space group and the ground state are the bulk crystal's, as are the sizes of the errors in the later notes, though their warnings about the method hold for the layer too.", "The remaining notes are on the crystal's structure and ground state.", "The gap in r²SCAN+rVV10 is typically 20 to 30% too narrow, by our tests."], "caution": "Some of these results are doubtful; see the notes after them.", "structure": {"free_layer": {"layer_group_in_its_standard_setting": "p-1", "cell": {"a": 10.871, "b": 11.204, "gamma": 94.17}, "columns": ["element", "x", "y", "height_Å"], "atoms": [["Ca", 0.7508, 0.0016, -0.185], ["Ca", 0.2492, 0.9984, 0.185], ["H", 0.7605, 0.1171, -2.896], ["H", 0.7731, 0.5048, -2.608], ["H", 0.6285, 0.1154, -2.288], ["H", 0.3321, 0.1137, -2.198], ["H", 0.1887, 0.1223, -2.154], ["H", 0.2216, 0.4983, -1.938], ["H", 0.8207, 0.7097, -1.712], ["H", 0.8767, 0.3356, -1.698], ["H", 0.2919, 0.7065, -1.302], ["H", 0.3376, 0.3308, -1.229], ["H", 0.6624, 0.6692, 1.229], ["H", 0.7081, 0.2935, 1.302], ["H", 0.1233, 0.6644, 1.698], ["H", 0.1793, 0.2903, 1.712], ["H", 0.7784, 0.5017, 1.938], ["H", 0.8113, 0.8777, 2.154], ["H", 0.6679, 0.8863, 2.198], ["H", 0.3715, 0.8846, 2.288], ["H", 0.2269, 0.4952, 2.608], ["H", 0.2395, 0.8829, 2.896], ["C", 0.8406, 0.5192, -1.817], ["C", 0.3051, 0.5149, -1.355], ["C", 0.8672, 0.6352, -1.317], ["C", 0.8983, 0.4245, -1.306], ["C", 0.3444, 0.6327, -0.999], ["C", 0.3703, 0.421, -0.957], ["C", 0.9521, 0.6544, -0.309], ["C", 0.9858, 0.441, -0.26], ["C", 0.4497, 0.6544, -0.251], ["C", 0.479, 0.4401, -0.184], ["C", 0.521, 0.5599, 0.184], ["C", 0.5503, 0.3456, 0.251], ["C", 0.0142, 0.559, 0.26], ["C", 0.0479, 0.3456, 0.309], ["C", 0.6297, 0.579, 0.957], ["C", 0.6556, 0.3673, 0.999], ["C", 0.1017, 0.5755, 1.306], ["C", 0.1327, 0.3648, 1.317], ["C", 0.6949, 0.4851, 1.355], ["C", 0.1594, 0.4808, 1.817], ["O", 0.7018, 0.0698, -2.364], ["O", 0.2541, 0.068, -2.047], ["O", 0.05, 0.1984, -1.711], ["O", 0.4981, 0.185, -1.615], ["O", 0.9069, 0.8779, -0.517], ["O", 0.6165, 0.8312, -0.472], ["O", 0.4022, 0.8775, -0.423], ["O", 0.8857, 0.1685, -0.07], ["O", 0.1143, 0.8315, 0.07], ["O", 0.5978, 0.1225, 0.423], ["O", 0.3835, 0.1688, 0.472], ["O", 0.0931, 0.1221, 0.517], ["O", 0.5019, 0.815, 1.615], ["O", 0.95, 0.8016, 1.711], ["O", 0.7459, 0.9321, 2.047], ["O", 0.2982, 0.9302, 2.364], ["S", 0.0179, 0.1978, -0.296], ["S", 0.5044, 0.1949, -0.15], ["S", 0.4956, 0.8051, 0.15], ["S", 0.9821, 0.8022, 0.296]], "relaxed_in": "r²SCAN+rVV10"}, "bulk_crystal": {"cell": {"a": 7.77, "b": 8.064, "c": 11.219, "alpha": 73.62, "beta": 82.95, "gamma": 84.25}, "sites": [["Ca", "2i", 0.2263, 0.2418, 0.0031], ["H", "2i", 0.0414, 0.9104, 0.1283], ["H", "2i", 0.0499, 0.7803, 0.6905], ["H", "2i", 0.067, 0.9234, 0.8541], ["H", "2i", 0.1438, 0.7676, 0.3099], ["H", "2i", 0.155, 0.9166, 0.4694], ["H", "2i", 0.3379, 0.5974, 0.8707], ["H", "2i", 0.3624, 0.2944, 0.6878], ["H", "2i", 0.3785, 0.4518, 0.4621], ["H", "2i", 0.4629, 0.2984, 0.3042], ["H", "2i", 0.503, 0.4687, 0.8674], ["C", "2i", 0.0204, 0.4476, 0.3467], ["C", "2i", 0.0297, 0.5405, 0.4363], ["C", "2i", 0.0442, 0.7134, 0.6201], ["C", "2i", 0.0959, 0.7063, 0.4052], ["C", "2i", 0.1031, 0.7901, 0.4949], ["C", "2i", 0.4023, 0.225, 0.618], ["C", "2i", 0.412, 0.3136, 0.4904], ["C", "2i", 0.442, 0.0492, 0.654], ["C", "2i", 0.4608, 0.227, 0.4014], ["C", "2i", 0.4953, 0.9535, 0.5649], ["O", "2i", 0.0161, 0.3055, 0.8585], ["O", "2i", 0.0516, 0.03, 0.1279], ["O", "2i", 0.0736, 0.4058, 0.1246], ["O", "2i", 0.2762, 0.5758, 0.1843], ["O", "2i", 0.2738, 0.8241, 0.8308], ["O", "2i", 0.3654, 0.0743, 0.8802], ["O", "2i", 0.377, 0.475, 0.8858], ["O", "2i", 0.4227, 0.1568, 0.1507], ["S", "2i", 0.0971, 0.536, 0.188], ["S", "2i", 0.4135, 0.9407, 0.8154]], "relaxed_in": "r²SCAN+rVV10", "starting_structure": "a measured one from the Crystallography Open Database"}}, "values": {"exfoliation_energy_meV_per_Å2": 19.4, "exfoliation_energy_meV_per_atom": 37, "exfoliation_energy_without_relaxing_the_layer_meV_per_Å2": 38.8, "layer_band_gap_eV": 3.13, "layer_gap_is_direct": true, "layer_valence_top_at": "k = (0, 0.5)", "layer_conduction_bottom_at": "k = (0, 0.5)", "layer_band_gap_hse06_eV": 3.8, "layer_ionisation_energy_eV": 6.12, "layer_electron_affinity_eV": 2.99, "layer_magnetic_order": "none", "layer_thickness_between_outermost_nuclei_Å": 5.79, "layer_strain_when_freed_percent": {"least": -1.5, "greatest": 4.3}, "layer_spacing_in_the_crystal_Å": 5.65, "shortest_contact_between_layers_Å": 1.75}, "ground_state": {"method": "r²SCAN+rVV10", "program": "dft", "energy_above_hull_meV_per_atom": 166, "magnetic_order": "none"}, "notes_on_the_results": {"notes": ["The layer changes its shape when it's freed, with atoms moving by up to 2.2 Å.", "Where the edges lie is less sure than the gap, since other valleys may come close.", "In HSE06, by the DFT code, at the same positions and without spin–orbit coupling, the layer's gap is 3.80 eV, direct or nearly so. The crystal's gap in HSE06 is 3.72 eV."]}, "run_times": {"this_property": ["r²SCAN+rVV10 single point, 19 runs (62 atoms): from 15 s (30 k-points) to 32 s (6 k-points, cell with vacuum) on 16 vCPUs (AMD EPYC), summing to 6.1 min.", "r²SCAN+rVV10 relaxation in a fixed cell, 13 runs (62 atoms): from 40 s (30 k-points, 10 steps) to 1.8 min (30 k-points, 15 steps) on 16 vCPUs (AMD EPYC), summing to 15 min.", "r²SCAN+rVV10 single point with band energies, 2 runs (62 atoms, 6 k-points, cell with vacuum): 37 s (bands at 14 k-points) and 54 s (bands at 28 k-points) on 16 vCPUs (AMD EPYC).", "HSE06 single point with band energies, 2 runs (62 atoms, bands at 1 k-point): 29 s (12 k-points) and 64 s (4 k-points, cell with vacuum) on 32 vCPUs (AMD EPYC).", "Together these used 6.9 vCPU-hours."]}}